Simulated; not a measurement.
{"formula": "(NH4)2S2O8", "space_group": "P2_1/c", "property": "lattice thermal conductivity", "of": {"temperature_K": 300}, "method": {"name": "the phonons' Boltzmann equation with three-phonon, four-phonon and isotope scattering, and wave-like tunnelling between branches, on forces from r²SCAN+rVV10", "program": "The DFT code, phono3py 4.13 and FourPhonon 1.3, with our own scripts for the force constants", "known_error": "In our tests near 300 K, some in PBEsol, crystals that were too anharmonic for this method or had imaginary modes came out at 0.3 to 4 times the measured value."}, "notes": ["An element's sites are numbered in the order in which the structure lists them.", "Wavevectors q are in the reciprocal axes of the conventional cell.", "The remaining notes are on the crystal's structure and ground state.", "In a crystal of molecules, the gap in r²SCAN+rVV10 was typically 35 to 45% narrower than by G₀W₀ in our tests."], "caution": "Some of these results are doubtful; see the notes after them.", "structure": {"cell": {"a": 6.157, "b": 7.791, "c": 9.379, "beta": 126.75}, "sites": [["N", "4e", 0.0678, 0.1121, 0.3403], ["H", "4e", 0.0459, 0.7085, 0.2476], ["H", "4e", 0.0582, 0.5159, 0.1739], ["H", "4e", 0.1939, 0.0627, 0.3133], ["H", "4e", 0.1774, 0.1569, 0.4686], ["S", "4e", 0.4253, 0.6503, 0.6388], ["O", "4e", 0.2404, 0.5921, 0.6747], ["O", "4e", 0.291, 0.1602, 0.7073], ["O", "4e", 0.3369, 0.7045, 0.0203], ["O", "4e", 0.4087, 0.0193, 0.0253]], "relaxed_in": "r²SCAN+rVV10", "starting_structure": "a measured one from the Crystallography Open Database"}, "values": {"conductivity_W_per_m_K": null}, "ground_state": {"method": "r²SCAN+rVV10", "program": "dft", "energy_above_hull_meV_per_atom": 126, "magnetic_order": "none"}, "notes_on_the_results": {"notes": ["The conductivity isn't settled, since at 300 K the calculated widths of its phonons are on average 72.7% of their frequencies, counting none as over 100%, and we trust this perturbation theory only up to 8%. Without four-phonon scattering, whose calculated rates are unsure once they are so high, the mean width would be 9.0%. The fitted force constants give no imaginary phonon.", "The mesh of phonons is too coarse for it. Much of the heat would pass by tunnelling between modes, which this method overestimates in a crystal of weakly bound layers, chains or molecules. The solution itself came to 2.50 W/(m K), as a mean over directions. That and the figures below may be far off, and count as no values. In our tests, crystals that were too anharmonic mostly came out at 0.4 to 0.9 times their measured conductivities, but CuI at 4 times. The force constants were fitted to the forces in 70 randomly displaced supercells, with Born charges found by perturbation theory with r²SCAN.", "By direction, the solution came to 2.42 W/(m K) along a, 2.36 along b and 2.65 along c, and its principal values are 2.36, 2.41 and 2.72. The lowest lies along b. The lowest isn't settled, since much of it is tunnelling between modes, which this method overestimates across weakly bound layers or chains. The middle principal value, 2.41, may be too high, since 98% of it is tunnelling between modes, which this method overestimates across weakly bound chains or molecules.", "The heat capacity is 2.27 MJ/(m³ K). In displacements as large as classical thermal motion's, the cubic forces are 15% of the harmonic ones. The strongest bonds set that figure, which says little of a loosely held atom. Over all the modes, most of which carry little heat, the phonons' widths are on average 72.7% of their frequencies, and would be 9.0% without four-phonon scattering. Four-phonon collisions make 67% of the scattering of those that carry the heat.", "Half of the heat is carried by phonons below 35 cm⁻¹, and nine tenths below 622, in a spectrum that reaches 3463 and whose widest gap runs from 1729 to 3280. Half is carried by free paths of over 1.2 nm, in modes that hold 0.39% of the heat capacity. Half is carried by phonons that are faster than 2.5 km/s, and half by those that live longer than 0.59 ps. These medians follow whichever modes still carry the heat, so more scattering can raise them.", "By frequency, in steps of 100 cm⁻¹ from zero, the shares of the heat are 81, 4, 1, 0, 0, 4 and 7%, with 3% above 700. By branch, counted from the lowest at each wavevector, the first 6 carry 19, 28, 26, 3, 1 and 1%, and the other 114 together 22%.", "These are the 8 modes with the largest shares of the heat on this mesh of 105 wavevectors, each with its number of equivalent wavevectors, its frequency, speed and lifetime, and their joint share: branch 3 at q = (0, 1/5, 0), ×2, 34 cm⁻¹, 3.8 km/s, 2.7 ps, 21.4%; branch 2 at q = (0, 1/5, 0), ×2, 28 cm⁻¹, 3.2 km/s, 1.5 ps, 8.0%; branch 2 at q = (1/7, 1/5, 0), ×4, 35 cm⁻¹, 2.8 km/s, 0.87 ps, 7.2%; branch 2 at q = (1/7, 1/5, −1/3), ×4, 43 cm⁻¹, 2.6 km/s, 0.46 ps, 3.9%; branch 1 at q = (1/7, 1/5, 0), ×4, 27 cm⁻¹, 2.4 km/s, 0.61 ps, 3.8%; branch 1 at q = (1/7, 1/5, −1/3), ×4, 30 cm⁻¹, 2.0 km/s, 0.73 ps, 3.6%; branch 2 at q = (1/7, 0, 0), ×2, 26 cm⁻¹, 2.8 km/s, 0.59 ps, 3.0%; branch 3 at q = (1/7, 0, 0), ×2, 44 cm⁻¹, 4.3 km/s, 0.20 ps, 2.4%. The modes nearest Γ also stand for the longer waves that the mesh misses, so their shares, and those of the lowest frequencies, depend on the mesh. The four-phonon rates are sampled at random, so the lifetime and share of a mode that is scattered mostly that way can be far off.", "It would be 14% higher without four-phonon scattering, the same with one isotope of each element, and the same by relaxation times. Tunnelling between modes gives 98% of it, or 2.4 W/(m K), which is left out of the shares of the heat above. In grains of 100 nm, whose walls scatter every phonon, it is 2.50 W/(m K), or 100% as much. That includes 2.4 W/(m K) of tunnelling, which was calculated again with the walls' scattering added to the modes' widths. Of the heat in those grains, tunnelling aside, half is carried below 35 cm⁻¹ and nine tenths below 624, and the lowest three branches carry 72%. Tunnelling isn't calculated again for the mean values without four-phonon scattering and with one isotope of each element, but is held at 2.4 W/(m K).", "By the fitted force constants, the lowest optical mode at Γ is 59 cm⁻¹, with 70% of its kinetic energy on O (36% on O4 and 16% on O2) and 16% on S; and the lowest mode of the waves that double the cell, at q = (1/2, 0, 0), is 42 cm⁻¹, with 73% of its kinetic energy on O (39% on O3 and 16% on O4) and 19% on S. A mode can be low because its atoms are heavy, so these shares needn't show which atom is held most loosely.", "At 300 K its phonons are strongly damped. Heat then also shifts their frequencies, which is left out, and can change the value by a third or more. The widths and the four-phonon share may be too high, and the conductivity too low, since the crystal has stiff bonds, with phonons up to 3463 cm⁻¹, and where such bonds swing, as in a molecular ion, this method can overstate four-phonon scattering. Hydrogen's zero-point motion is large, and its effect on the force constants is left out. In our test, r²SCAN gave LiH 1.5 times its measured conductivity, and NaH 3 times a pressed pellet's.", "A separate calculation of its harmonic spectrum, by frozen waves, found no imaginary mode at its own wavevectors."]}, "run_times": {"this_property": ["Drawing of randomly displaced supercells: 7 s on 4 vCPUs (AMD EPYC).", "r²SCAN+rVV10 single point, 74 runs: from 6 s (200 atoms, 2 k-points) to 62 s (200 atoms, 4 k-points) on 16 vCPUs, summing to 26 min.", "r²SCAN DFPT permittivity and Born charges with their ground state (40 atoms, 36 k-points, further k-points of its own for the field's response): 21 s on 16 vCPUs (Intel Xeon).", "phono3py and FourPhonon, phonon Boltzmann transport with three-phonon scattering and randomly sampled four-phonon processes, after a fit of force constants to given forces (40 atoms, 105 three-phonon q-points): 15 min on 16 vCPUs (AMD EPYC).", "Together these used 11 vCPU-hours."]}}